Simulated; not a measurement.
{"formula": "YRuRh2B", "space_group": "P4/mmm", "property": "optical response and colour of a metal", "method": {"name": "r²SCAN", "program": "dft", "known_error": "In our tests on 21 metals, its reflectance near 633 nm missed the measured one by 4 percentage points in the median, but by 19 to 28 in copper, TiN and AuAl₂, and in an earlier test by 38 in VN."}, "notes": ["The spectrum is that of independent particles, without local fields or spin–orbit coupling. The free electrons' damping isn't calculated, but taken as 0.1 eV. The transitions between bands are smeared by 0.1 eV, and their lifetimes, which would smooth peaks and dips, are left out.", "A reflectance is a flat surface's at normal incidence, and the colour is that of its mirror reflection in daylight. They and ε are means over polarisations. The film is free-standing and has that mean ε, and the sunlight is AM1.5G. The sphere is far smaller than the wavelength, and a value for a range is a mean over photon energy.", "The lowest plasmon is taken as the first energy at which ε₁ rises through zero with an ε₂ under 2, or under 5 if that zero is sharp. The strongest peak of energy loss can lie far higher. Over 8 eV ε₁ often grazes zero, so the plasmon can be many eV wide, and another zero could have counted. Its energy hasn't been tested against measurement."], "structure": {"cell": {"a": 4.159, "c": 4.205}, "sites": [["Y", "1a", 0, 0, 0], ["Ru", "1c", 0.5, 0.5, 0], ["Rh", "2e", 0, 0.5, 0.5], ["B", "1d", 0.5, 0.5, 0.5]], "relaxed_in": "r²SCAN", "starting_structure": "a calculated one from the Alexandria database"}, "values": {"unscreened_plasma_energy_of_free_electrons_eV": 4.27, "least_unscreened_plasma_energy_over_polarisations_eV": 3.94, "polarisation_of_plasmon_and_onset": "along c", "lowest_plasmon_eV": 13.69, "interband_onset_eV": null, "reflectance_percent": {"450 nm": 58, "550 nm": 50, "633 nm": 47, "650 nm": 46}, "permittivity_at_633_nm": {"ε1": 11, "ε2": 18}, "interband_ε2": {"0.5 eV": 29, "0.75 eV": 29, "1 eV": 30, "1.25 eV": 21, "1.5 eV": 14, "2 eV": 18, "3 eV": 20, "5 eV": 12}, "colour_CIELAB": {"L*": 76, "a*": -1, "b*": -7, "C*": 7}, "sunlight_absorbed_by_an_opaque_piece_percent": 47, "daylight_through_a_10_nm_film_percent": 20, "width_of_hyperbolic_range_eV": 0.0, "absorption_of_a_small_sphere_in_water_um2_per_um3": {"400 to 700 nm": 9.9, "700 to 1350 nm": 6.4}, "mean_interband_ε2_from_800_to_2500_nm": 25}, "ground_state": {"method": "r²SCAN", "program": "dft", "energy_above_hull_meV_per_atom": 46, "magnetic_order": "none"}, "notes_on_the_results": {"notes": ["The free electrons' plasma energy is 4.27 eV (3.9 across c and 4.9 along c). The plasmon is given for light polarised along c, where the crystal conducts best. That polarisation's ε₁ first rises through zero at 1.28 eV, but with an ε₂ of 12 that is too damped to count as a plasmon. The lowest zero that is sharp, or has little loss, is the plasmon at 13.69 eV. By axis, the lowest plasmons are: 7.61 eV (a zero at 0.68 eV is too damped) across c and none under 8 eV (a zero at 1.28 eV is too damped) along c.", "Up to 8 eV, the mean ε₂ of the transitions between bands has local peaks of 30 at 0.6 eV, 25 at 2.6 eV and 12 at 4.9 eV. For light polarised along c, the ε₂ of the transitions between bands is already over 1 at 0.3 eV, the lowest energy that is looked at, so no onset is given. A clear window, in which it stays under 1 just above the plasmon, is looked for only where the plasmon lies under 5 eV.", "At 633 nm, depending on the polarisation, it reflects 50% across c and 40% along c, a contrast of 9 points by the unrounded values.", "Between 0.5 and 5 eV, a small sphere of it in water absorbs with its most prominent peak at 4.37 eV, where its cross-section for each volume is 46 μm² per μm³ and ε is −0.02 + 8.6i for the polarisation that absorbs most. The sphere's plasmon needs ε₁ near −3.5 and a small ε₂.", "From 0.69 eV to 1.11 eV, ε₁ is negative for one polarisation and positive for another, and that is the widest of several such stretches. But to count as hyperbolic it has to be larger in size than ε₂ in both, and no such range is 0.05 eV wide. Within that stretch it comes nearest at 0.88 eV, where ε is 11 + 34i across c and −19 + 23i along c."]}, "run_times": {"this_property": ["r²SCAN single point with independent-particle optics (5 atoms, 810 k-points, 405-point k-mesh for the optics, 76 bands, k·p interpolation between the k-points): 56 s on 4 vCPUs (Intel Xeon)."]}}